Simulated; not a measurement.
{"film": "amorphous Ga₂O₃", "defect": "an oxygen vacancy", "method": "Plane-wave PAW DFT in VASP 6.6.1, with the potentials In_d, Ga_d_GW, Zn, O and H, at 450 eV, in a periodic amorphous cell of about 72 metal atoms, made self-consistent at the one k-point (¼, ¼, ¼). Each run begins with a rough one in PBEsol, which in a charged cell gives a BRMIX warning, as it starts from neutral atoms. Every run is a single point at a structure that r²SCAN relaxed in our DFT code, in a cell that a learned potential had quenched. A defect's structure is a minimum from a search about one site. It needn't be the lowest there, nor its charge the stable one. The cell has one defect for about 100 O, and a uniform background cancels any charge. Its O are matched to the perfect film's by the least movement, which also names any vacant site, and a distance from the defect is from the nearest of that site and its H. r²SCAN and LAK are meta-GGAs, and HSE06 is a screened hybrid. A quadrupole coupling, as NMR sees it, is C_Q = eQV_zz/h, where V_zz is the largest principal value in size of the electric field gradient at the nucleus, with the atoms at rest and no spin. η is that tensor's asymmetry, from 0 to 1, and near 1 the sign of C_Q means little. Q is 2.85783 for ²H, −25.58 for ¹⁷O, 772 for ¹¹⁵In, 107 for ⁷¹Ga and 122 for ⁶⁷Zn, in mb (Pyykkö, Mol. Phys. 116, 1328, 2018), the last good to 8%. The cores are frozen, so their polarisation is left out. The atoms described are any H, any hydroxyl's O, the nearest metal to any H on metal and, where electrons are trapped, the nearby metal or pair of metals whose spheres gain most s electrons in r²SCAN. Beside an H, those must also match the metals that hold the electrons in our DFT code. If that leaves no O or no metal, the most changed one is added, which is that within 4 Å whose 1s level the defect moves most, up or down. In, Ga and Zn count as bonded to O within 2.65, 2.35 and 2.5 Å, and to H within 2.45, 2.2 and 2.25, and H to O within 1.3.", "film's_making": "The film is modelled by 8 cubic, periodic and stoichiometric cells of 180 atoms, with no surface and no hydrogen of their own. A learned potential cooled each from a melt, at 10 K/ps from 1,900 to 700 K, at no pressure. r²SCAN relaxed the cells to zero pressure, though a cube keeps a shear stress of about 1 GPa, and aged them: it put a vacancy (neutral, and +2) or a proton at each O, or a hydride beside each metal atom, relaxed, undid that and relaxed again, and kept any form that was over 0.04 eV lower with no O–O or metal–metal bond. A wider search can still find lower ones. A sputtered or ALD film isn't made so, and its structure may differ.", "known_errors": "Against PySCF's r²SCAN with all electrons in 11 small molecules, the gradients at In, Ga and Zn were on average 10 to 12% too small with the usual potentials, and 2 to 4% with semicore ones, which free the next s and p shells. With either they were about 4% too small at O, and 3% too large at H. In four cells of amorphous InGaZnO₄, semicore potentials raised In's by 10%, Ga's by 9% and Zn's by 4%. No value here is corrected for that. In five defects' cells with the usual potentials, a cutoff of 600 eV or four k-points moved an element's in r²SCAN by under 1% on average. No larger cell was tried, and no second code has repeated a film.", "lab_check": "Against seven measured couplings of Zn, Ga and O in crystalline oxides and hydroxides, r²SCAN's median miss was 20%, which misses our bar of 15%, LAK's 20% and HSE06's 18%. r²SCAN's were 20 to 26% too small at three Ga, 43% at the one Zn, and up to 17% too large at three O. With semicore potentials, which we tried afterwards, its median miss was 18%. We found none at In or H, or in a film.", "series": "Quadrupole couplings: oxygen vacancies in amorphous Ga₂O₃", "cell": {"name": "cell 7, site 166", "atoms_with_no_defect": "Ga72 O108", "side_Å": 12.8, "film's_density_g/cm³": 5.26}, "charge": "0", "metals_about_the_vacant_site_in_the_perfect_film": "Ga3", "atoms_within_4_Å_of_the_defect_or_described_below,_by_their_numbers_in_this_cell,_xyz_in_Å": "the vacant site: 0.00 0.00 0.00; Ga 7: 0.44 0.04 1.43; Ga 64: -1.54 0.53 -0.02; Ga 42: 1.04 -0.42 -1.72; O 136: -0.11 1.10 -2.08; O 102: 1.46 -2.02 -0.87; O 103: 2.28 -0.29 1.41; O 151: -2.22 -0.18 -1.65; O 154: -0.26 -1.35 2.50; O 165: -2.63 -0.36 1.22; O 153: 0.65 1.58 2.54; O 122: 2.45 0.84 -1.65; O 97: -1.64 -2.65 0.19; Ga 53: 0.02 -3.15 -0.35; O 167: -2.10 2.39 -0.06; Ga 2: 1.31 2.33 -2.07; Ga 20: -1.99 -2.07 1.97; O 88: 0.79 -1.17 -3.41; Ga 31: -1.60 0.88 -3.31; O 170: 1.13 3.59 -0.75; Ga 28: 2.41 2.15 2.36", "nuclei": [{"nucleus": "¹⁷O of atom 136", "is": "the most changed O within 4 Å", "neighbours_(and_how_many_O_each_metal_has)": "Ga at 1.88 Å (4 O), Ga at 1.93 Å (4 O), Ga at 1.94 Å (5 O)", "from_the_defect_Å": 2.36, "in_the_perfect_film": "Ga at 1.84 Å (4 O), Ga at 1.87 Å (5 O), Ga at 2.06 Å (5 O)", "moved_from_there_Å": 0.21, "in_the_perfect_film_in_r²SCAN": {"C_Q_MHz": 5.11, "η": 0.84}, "C_Q_MHz": {"r²SCAN": 5.08, "LAK": 4.89, "HSE06": 5.2}, "η": {"r²SCAN": 0.21, "LAK": 0.23, "HSE06": 0.21}}, {"nucleus": "⁷¹Ga of atom 7", "is": "a metal with a share of the trapped electrons", "neighbours": "O at 1.87, 1.88 and 1.91 Å; nearest metal Ga at 2.50 Å", "from_the_defect_Å": 1.5, "in_the_perfect_film": "O at 1.81, 1.82, 1.82 and 1.85 Å; nearest metal Ga at 2.98 Å", "moved_from_there_Å": 0.38, "s_electrons_gained_in_r²SCAN": 0.08, "in_the_perfect_film_in_r²SCAN": {"C_Q_MHz": -9.1, "η": 0.49}, "C_Q_MHz": {"r²SCAN": -19.1, "LAK": -20.4, "HSE06": -20.1}, "η": {"r²SCAN": 0.54, "LAK": 0.51, "HSE06": 0.54}}, {"nucleus": "⁷¹Ga of atom 64", "is": "a metal with a share of the trapped electrons", "neighbours": "O at 1.88, 1.91 and 1.94 Å; nearest metal Ga at 2.50 Å", "from_the_defect_Å": 1.63, "in_the_perfect_film": "O at 1.83, 1.84, 1.85 and 1.88 Å; nearest metal Ga at 3.11 Å", "moved_from_there_Å": 0.26, "s_electrons_gained_in_r²SCAN": 0.07, "in_the_perfect_film_in_r²SCAN": {"C_Q_MHz": 6.9, "η": 0.44}, "C_Q_MHz": {"r²SCAN": -13.9, "LAK": -15.1, "HSE06": -14.4}, "η": {"r²SCAN": 0.68, "LAK": 0.61, "HSE06": 0.68}}], "other_atoms_within_4_Å": {"columns": "the atom (and its neighbours), its distance from the defect in Å, C_Q in MHz in the perfect film in r²SCAN, the same here in r²SCAN, LAK and HSE06, and η here in r²SCAN", "rows": ["Ga 42 (4 O, was 5 O) 2.05 16.3 25.4 25.6 26.1 0.65", "O 102 (Ga3) 2.64 6.39 7.10 6.79 7.22 0.14", "O 103 (Ga3) 2.69 4.63 4.59 4.34 4.71 0.53", "O 151 (Ga3) 2.77 5.11 4.78 4.49 4.99 0.41", "O 154 (Ga3) 2.85 5.27 5.08 4.66 5.32 0.60", "O 165 (Ga3) 2.92 -4.12 3.72 3.44 3.95 0.92", "O 153 (Ga3) 3.06 5.70 5.91 5.54 6.11 0.36", "O 122 (Ga3) 3.07 5.57 5.23 5.03 5.33 0.10", "O 97 (Ga3) 3.12 5.34 5.06 4.81 5.18 0.39", "Ga 53 (4 O) 3.17 27.7 26.5 26.5 27.3 0.15", "O 167 (Ga3) 3.18 6.81 6.78 6.44 6.95 0.02", "Ga 2 (4 O) 3.38 13.6 19.8 19.8 20.4 0.39", "Ga 20 (6 O) 3.48 -17.2 -13.5 -13.6 -13.9 0.67", "O 88 (Ga3) 3.69 7.03 6.66 6.37 6.80 0.22", "Ga 31 (5 O) 3.78 11.7 -9.7 -9.8 -10.0 0.91", "O 170 (Ga3) 3.84 6.83 6.78 6.40 6.96 0.34", "Ga 28 (4 O) 4.00 -17.6 -18.6 -18.7 -19.4 0.43"]}, "run_times": ["r²SCAN ground state, with core levels and field gradients, in VASP, 2 runs (179 to 180 atoms): 567 to 1,113 s each on 16 vCPUs (AMD EPYC).", "LAK ground state, with core levels and field gradients, in VASP (179 atoms): 880 s on 16 vCPUs (AMD EPYC).", "HSE06 ground state, with core levels and field gradients, in VASP (179 atoms): 2,855 s on 16 vCPUs (Intel Xeon)."]}